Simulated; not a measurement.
{"step": "Ir(cyclo[CH2CH2CHCHCH2CHCHCH])(EtCp)* → Ir(EtCp)* + cyclo[CH2CH2CHCHCH2CHCHCH]*", "abbreviations": {"EtCp": "ethylcyclopentadienyl, C7H9"}, "face": "IrAl(110)", "about": "Part of a network of reactions for the thermal atomic layer deposition of IrAl on itself. The slab was cut from the crystal at rev-vdW-DF2's lattice (a = 3.006 Å), and is 6.5 Å thick, with its lowest 50% of atoms held and Al and Ir outermost. In rev-vdW-DF2 it had the lowest surface energy, by only 1 to 3%, of 8 endings of 5 low-index faces that aren't polar, each in its smallest cell, at chemical potentials midway between those of the film's equilibria with its two neighbouring solids. In rev-vdW-DF2's tests of this slab with Cl, CO and an adatom, a finer k-mesh than the energies' moved an energy of adsorption by up to 0.04 eV (2.2%), a wider cell (where the site was the same) by 0.02 eV (1.0%), and more held layers by 0.08 eV (4.1%), where the percentages are of those energies' mean size.", "method": "Plane-wave PAW DFT in our DFT code. rev-vdW-DF2 made the structures and vibrations, from starts that learned potentials proposed, and r²SCAN+rVV10, optB88-vdW and RPBE are single points on those structures. optB88-vdW is close kin to rev-vdW-DF2, so their agreement shows little, and RPBE has no dispersion, so it binds large fragments too weakly. A star marks what is adsorbed. Each fragment is alone in its cell on a clean face, where a film that grows is crowded and rough. Energies are electronic, with no zero-point energy unless they say so. The slab is Al56Ir56, with its lowest 56 atoms held, in a cell of 1.79 nm² by 25 Å, with a dipole correction. Its k-mesh is 2×2 shifted for structures and 2×2 shifted for energies, which are extrapolated from a Gaussian smearing of 0.2 eV. Each energy had a search for lower electronic states. rev-vdW-DF2's also tested for a magnet, and the other methods have spin only where it found one. Wavenumbers are with the slab held still, so by the reduced mass the stretch of a bond to one of its atoms is too low, by up to about half where that atom is much the lighter. Reactants and products are each at their lowest found, and apart, from runs that aren't among those timed here. Atoms count as bonded within 1.22 times the sum of their covalent radii plus 0.1 Å, and hollows of different stacking aren't told apart.", "search": "The learned potential PET-MAD began 64 scans, and refined the lowest, which it also tried at 24 other places. Another learned potential climbed from 32 copies of the lowest tops. DFT tried 1 of the lowest paths, and a lower one may exist. Moves between sites and conformers are taken to be faster than the step. One calculator jumped between all these structures, which is the likely cause of any warning on its trajectory's energy.", "known_errors": ["Against 15 barriers of small molecules on Ru, Rh, Ir and NiAl, derived from measurements (three are those of functionals that match molecular beams, one of them RPBE), the mean absolute error was 0.41 eV (46% of the mean size) in rev-vdW-DF2, 0.50 (55%) in r²SCAN+rVV10, 0.35 (39%) in optB88-vdW and 0.16 (18%) in RPBE. On average rev-vdW-DF2 put the 7 from the gas 0.56 eV (77%) too low, the 5 splittings on the surface 0.29 eV (31%) too low and the 3 recombinations 0.28 eV (22%) too high. In rev-vdW-DF2, 29 differences between them of over 0.2 eV (0.87 on average) were 58% off, and 86% had the right sign. So rev-vdW-DF2 missed our pass mark (0.2 eV and 25%, with differences under 50% off and 85% right in sign). RPBE met it. Trends between faces are barely tested. No measured case had a halogen, a precursor or a large ligand, or was on Mo or a silicide.", "In all 26 whole reactions that were checked against tabulated enthalpies (of metal halides, carbonyls and RuO₄), all four methods put the way from the gaseous precursor to the film too far uphill, by a mean 1.6 to 1.9 eV a molecule (47% to 57% of the mean size). Their spread doesn't show this error, and how it's shared among the steps is unknown.", "A random 162 steps were searched again on PET-MAD alone, about three times as hard and from another seed. In rev-vdW-DF2 its top was over 0.1 eV lower (about 14% of a typical barrier) in 24, and that much higher in 11. Only 10 of the lower ones were converged saddles that lead to the products, and those were at most 0.5 eV lower.", "As a test of the program alone, VASP made r²SCAN+rVV10 single points on the same structures for 1099 steps of smaller fragments without spin. Its barriers differed from our DFT code's by a mean 0.004 eV (0.6% of their mean size), and by at most 0.03."], "outcome": "The top is a saddle that was converged on DFT's forces, with a negative curvature along its mode. DFT relaxations from its two sides gave the structures before and after it. Those could stop at 0.05 eV/Å, so either may be a shelf and no true minimum.", "top_above_the_reactants_eV": {"rev-vdW-DF2": 0.83, "r²SCAN+rVV10": 0.85, "optB88-vdW": 0.75, "RPBE": 0.41, "range": "0.44 eV, 62% of their mean size (0.10 eV without RPBE)"}, "reaction_energy_eV": {"rev-vdW-DF2": -0.29, "r²SCAN+rVV10": -0.41, "optB88-vdW": -0.37, "RPBE": -0.82, "range": "0.53 eV, 112% of their mean size (0.12 eV without RPBE)", "signs": "agree"}, "rates": {"about": "By transition-state theory, at kT/h over the highest in free energy of the top and the two sides, with no tunnelling, diffusion or count of equivalent paths. Where two fragments meet, a constant is per site, and is to be multiplied by both coverages. The adsorbate's atoms vibrate harmonically on a rigid slab, with imaginary modes and those under 50 cm⁻¹ raised to that, which understates the entropy of what is loosely bound.", "°C": [200, 300, 400], "forward": {"rev-vdW-DF2_zero_point_change_to_the_top_eV": 0.05, "rev-vdW-DF2_prefactor_over_the_top_at_300_°C_per_s": "1.0e+13", "log10_rate_constant_per_s": {"rev-vdW-DF2": [3.6, 5.3, 6.5], "r²SCAN+rVV10": [3.4, 5.1, 6.3], "optB88-vdW": [4.5, 6.0, 7.1], "RPBE": [8.0, 8.9, 9.6], "range": [4.6, 3.8, 3.3], "range_without_RPBE": [1.1, 0.9, 0.8]}}, "backward": {"rev-vdW-DF2_zero_point_change_to_the_top_eV": 0.04, "rev-vdW-DF2_prefactor_over_the_top_at_300_°C_per_s": "4.3e+11", "log10_rate_constant_per_s": {"rev-vdW-DF2": [-0.7, 1.4, 2.9], "r²SCAN+rVV10": [-2.2, 0.2, 1.9], "optB88-vdW": [-0.7, 1.4, 2.9], "RPBE": [-1.9, 0.4, 2.1], "range": [1.5, 1.2, 1.0], "range_without_RPBE": [1.5, 1.2, 1.0]}}}, "in_rev-vdW-DF2": {"apart": {"Ir(cyclo[CH2CH2CHCHCH2CHCHCH])(EtCp)*": "Ir to 2 Al and 2 Ir; C to 1 Ir (×5)", "Ir(EtCp)*": "Ir to 2 Al and 2 Ir", "cyclo[CH2CH2CHCHCH2CHCHCH]*": "C to 1 Al and 1 Ir; C to 1 Ir (×3); C to 1 Al"}, "along_the_path": {"before": {"eV_against_the_top_on_the_structures_mesh": -0.07, "parting_Ir1–C35_Å": 2.21, "bonded": "Ir to 1 Al and 2 Ir; C to 1 Ir (×4)"}, "top": {"eV_against_the_top_on_the_structures_mesh": 0.0, "parting_Ir1–C35_Å": 2.55, "bonded": "Ir to 2 Al and 2 Ir; C to 1 Al and 1 Ir; C to 1 Ir (×3); C to 1 Al"}, "after": {"eV_against_the_top_on_the_structures_mesh": -0.33, "parting_Ir1–C35_Å": 3.44, "bonded": "Ir to 2 Al and 2 Ir; C to 1 Ir (×4); C to 1 Al"}}, "at_the_top": {"bonds_to_the_slab_Å": {"Ir1–Ir(s)": [2.71, 2.74], "Ir1–Al(s)": [2.79, 2.87], "C18–Ir(s)": [2.25], "C18–Al(s)": [2.54], "C20–Ir(s)": [2.19], "C25–Ir(s)": [2.24], "C27–Ir(s)": [2.24], "C35–Al(s)": [2.24]}, "own_bonds_Å": {"C2–C6": 1.53, "Ir1–C9": 2.28, "C6–C9": 1.5, "Ir1–C10": 2.19, "C9–C10": 1.43, "Ir1–C12": 2.19, "C10–C12": 1.45, "Ir1–C14": 2.24, "C12–C14": 1.43, "Ir1–C16": 2.25, "C9–C16": 1.44, "C14–C16": 1.43, "C18–C20": 1.45, "C20–C22": 1.52, "C22–C25": 1.52, "C25–C27": 1.43, "C27–C29": 1.51, "C29–C32": 1.52, "C18–C35": 1.53, "C32–C35": 1.53}, "bader_charge_e": -0.82, "bader_charges_e": {"Ir1": 0.07, "C2": 0.02, "C6": 0.07, "C9": -0.06, "C10": -0.1, "C12": -0.12, "C14": -0.08, "C16": -0.09, "C18": -0.17, "C20": -0.1, "C22": 0.03, "C25": -0.15, "C27": -0.11, "C29": 0.05, "C32": 0.06, "C35": -0.45}, "work_function_eV": {"clean": 5.18, "with_it": 3.92}, "d_band_centre_of_the_bonded_atoms_when_clean_eV": -1.7, "largest_move_of_a_slab_atom_Å": 0.38, "wavenumbers_cm-1": "45i 46 56 78 91 106 112 114 135 150 159 212 236 241 247 269 286 304 331 341 349 356 381 405 416 457 481 537 550 557 619 645 665 731 757 762 791 797 801 845 872 875 880 888 898 912 926 955 967 976 999 1004 1030 1036 1038 1042 1053 1054 1067 1124 1160 1184 1189 1200 1205 1234 1242 1256 1276 1293 1305 1320 1327 1338 1350 1355 1363 1364 1372 1386 1400 1417 1422 1439 1442 1449 1453 1458 2832 2874 2875 2897 2898 2904 2930 2931 2946 2952 2967 2970 2978 2999 3014 3018 3037 3103 3121 3146", "structure_Å": "Ir1 0.00 0.00 2.07; C2 2.72 2.41 3.78; H3 2.93 1.99 2.79; H4 3.67 2.60 4.29; H5 2.23 3.39 3.62; C6 1.84 1.48 4.61; H7 2.39 0.55 4.84; H8 1.62 1.95 5.59; C9 0.52 1.14 3.98; C10 -0.22 1.95 3.06; H11 0.09 2.89 2.62; C12 -1.53 1.35 2.86; H13 -2.35 1.79 2.28; C14 -1.59 0.15 3.64; H15 -2.44 -0.53 3.71; C16 -0.33 0.02 4.29; H17 -0.07 -0.80 4.96; C18 0.91 -3.73 1.99; H19 -0.09 -4.14 2.18; C20 1.91 -4.77 2.06; H21 1.49 -5.72 2.40; C22 3.35 -4.66 2.55; H23 3.81 -5.65 2.34; H24 3.37 -4.60 3.66; C25 4.32 -3.62 1.99; H26 5.34 -4.03 2.05; C27 4.27 -2.20 2.13; H28 5.27 -1.74 2.09; C29 3.39 -1.41 3.07; H30 4.03 -1.20 3.95; H31 3.15 -0.42 2.63; C32 2.11 -2.05 3.56; H33 2.34 -2.99 4.09; H34 1.71 -1.38 4.33; C35 1.01 -2.29 2.53; H36 0.03 -2.19 3.02; Al(s) 1.39 -1.84 0.37; Al(s) -1.01 1.55 -0.02; Ir(s) 1.45 0.67 -0.16; Ir(s) -1.03 -1.08 -0.19; Ir(s) 1.46 -4.47 -0.06; Ir(s) 3.90 -2.72 -0.01"}}, "notes": ["Whatever has over nine atoms other than H is in a wider cell than the rest. Each energy is taken against its own cell's clean slab."], "run_times": ["a search for a fragment's poses with the learned potential PET-MAD (148 atoms): 1,201 s on 16 vCPUs (AMD EPYC).", "a search for a step's saddles with the learned potential PET-MAD (148 atoms): 5,585 s on 16 vCPUs (Intel Xeon).", "rev-vdW-DF2 search for a saddle and its ends in our DFT code, with the learned potential PET-MAD choosing the steps (148 atoms): 3,348 s on 16 vCPUs (Intel Xeon).", "rev-vdW-DF2 relaxation of a slab in our DFT code (112 atoms): 81 s on 16 vCPUs (AMD EPYC).", "rev-vdW-DF2 single point on a slab in our DFT code, with a search for lower electronic states, 3 runs (112 to 148 atoms): 57 to 543 s each on 16 vCPUs (AMD EPYC).", "r²SCAN+rVV10 single point on a slab in our DFT code, with a search for lower electronic states, 2 runs (112 to 148 atoms): 245 to 777 s each on 16 vCPUs (AMD EPYC, Intel Xeon).", "optB88-vdW single point on a slab in our DFT code, with a search for lower electronic states, 2 runs (112 to 148 atoms): 60 to 75 s each on 16 vCPUs (AMD EPYC).", "RPBE single point on a slab in our DFT code, with a search for lower electronic states, 2 runs (112 to 148 atoms): 50 to 73 s each on 16 vCPUs (AMD EPYC, Intel Xeon).", "searches for saddles and their ends with a learned potential, and not DFT (148 atoms): 29 s on one shared H100.", "rev-vdW-DF2 force constants of an adsorbate by finite differences in our DFT code, 6 runs (148 atoms): 918 to 2,484 s each on 16 vCPUs (AMD EPYC, Intel Xeon)."]}